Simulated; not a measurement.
{"formula": "CrMnCoGe", "space_group": "F-43m", "property": "magnetic moments under pressure", "method": {"name": "r²SCAN, from cells of slightly less and more volume with the shape and atoms relaxed, at 0 K", "program": "dft", "known_error": "In our tests of r²SCAN on three strongly magnetic metals, the net moment's fall with pressure was within 12% of the measured one in two of them, but three times too small in YFe₂, and in 29 crystals whose d ln m/d ln V was 1 or more, another meta-GGA found no magnetic order in half, and typically differed by a factor of two in the rest."}, "notes": ["r²SCAN can give V, Cr or Mn moments that are too large, or that the real metal lacks, and may then make it far too soft. In one test, on ten metals in which a third or more of the atoms were of those elements and had at least 1 μB, three bulk moduli were 24 to 43% below the measured ones, and the rest within 18%.", "The remaining notes are on the crystal's structure and ground state.", "r²SCAN can give a metal moments that are too large, or that the real one lacks, and can choose the wrong order."], "structure": {"cell": {"a": 5.872}, "sites": [["Cr", "4a", 0, 0, 0], ["Mn", "4c", 0.25, 0.25, 0.25], ["Co", "4b", 0.5, 0.5, 0.5], ["Ge", "4d", 0.75, 0.75, 0.75]], "relaxed_in": "r²SCAN", "starting_structure": "a calculated one from the Open Quantum Materials Database"}, "values": {"log_moment_slope_with_log_volume": 1.21, "hydrostatic_bulk_modulus_GPa": 122}, "ground_state": {"method": "r²SCAN", "program": "dft", "energy_above_hull_meV_per_atom": 0, "magnetic_order": "ferrimagnetic"}, "notes_on_the_results": {"notes": ["With 2% less and more volume (steps of 0.02 in ln V), and the shape and atoms relaxed, in the same magnetic order, the pressure changes by +2.57 and −2.33 GPa, which is a bulk modulus of 122 GPa.", "The integral of the spin density's size, which is 2.04 μB per atom, changes by −2.47% when squeezed and by +2.38% when stretched, so d ln m/d ln V is 1.21. The net moment doesn't change."]}, "run_times": {"this_property": ["r²SCAN relaxation in a fixed cell, 3 runs (4 atoms, 16×16×16 k-mesh, spin-polarised, 1 step): 7 to 9 s each on 16 vCPUs, summing to 23 s."]}}